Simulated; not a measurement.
{"step": "Ru(CO)5* → Ru(CO)4* + CO*", "covered_by": "H*, 26 in the cell, or 16.1 a nm²", "face": "RuAl(100)", "about": "Part of a network of reactions for the thermal atomic layer deposition of RuAl on itself. The slab was cut from the crystal at rev-vdW-DF2's lattice (a = 2.993 Å), and is 8.8 Å thick, with its lowest 57% of atoms held and Al outermost. In rev-vdW-DF2 it had the lowest surface energy of 8 endings of 5 low-index faces that aren't polar, each in its smallest cell, at chemical potentials midway between those of the film's equilibria with its two neighbouring solids. In rev-vdW-DF2's tests of this slab with Cl, CO and an adatom, a finer k-mesh than the energies' moved an energy of adsorption by up to 0.02 eV (0.9%), a wider cell (where the site was the same) by 0.02 eV (0.9%), and more held layers by 0.02 eV (1.2%), where the percentages are of those energies' mean size.", "method": "Plane-wave PAW DFT in our DFT code. rev-vdW-DF2 made the structures and vibrations, from starts that learned potentials proposed, and r²SCAN+rVV10, optB88-vdW and RPBE are single points on those structures. optB88-vdW is close kin to rev-vdW-DF2, so their agreement shows little. RPBE has no dispersion, so it binds large fragments too weakly, to the slab and to each other. A star marks what is adsorbed. Energies are electronic, with no zero-point energy unless they say so. PET-MAD ran with D3 dispersion. The slab is Al72Ru54, with its lowest 72 atoms held, in a cell of 1.61 nm² by 27.5 Å, with a dipole correction. Its k-mesh is 2×2 shifted for structures and 3×3 for energies, which are extrapolated from a Gaussian smearing of 0.2 eV. Each energy had a search for lower electronic states. rev-vdW-DF2's also tested for a magnet, and the other methods have spin only where it found one. In a bond or a structure the slab's atoms are marked (s) and the layer's (l), and z is from the slab's highest atom under the layer alone. Atoms count as bonded within 1.22 times the sum of their covalent radii plus 0.1 Å, and hollows of different stacking aren't told apart. Wavenumbers are with the slab held still, so by the reduced mass the stretch of a bond to one of its atoms is too low, by up to about half where that atom is much the lighter. The layer is held still too, so the stretch of a heavy atom's bond to one of its light atoms can be several times too low. The layer's copies are spectators, and whatever the equation names is added to them. Every structure has that same count, which stay whole on the slab but are arranged anew, and its energy is taken against the layer alone, as its own search arranged it, which needn't be the lowest way. What is added can squeeze the spectators into the rest of a small cell, which can cost more than on a wide face at this coverage. Only a metal atom that is added, bare or in a complex, may bond to spectators, and not if one of its ligands is their like. Any other bond to one counts as another species, and so as another step. Whether such a layer would form, or last at a process's temperature, isn't tested here. Each reactant and product is at its lowest found, in a cell of its own with the whole layer. But Ru(CO)5* was sought by landing the free molecule, so a lower form may lie behind a barrier. A path may pass through such a form, and the values still count from the given one.", "the_layer_alone_in_rev-vdW-DF2": {"copies_by_their_bonds": {"H to 1 Ru": 15, "H to 1 Al": 11}}, "search": "The learned potential PET-MAD began 18 scans and 40 guesses with the bonds half made, tried tops in 64 further arrangements of the spectators, and refined the lowest. DFT tried 2 of its lowest paths, and a lower one may exist. Moves between sites, of the spectators too, are taken to be faster than the step.", "known_errors": ["Against 15 barriers of small molecules on Ru, Rh, Ir and NiAl, derived from measurements (three are those of functionals that match molecular beams, one of them RPBE), the mean absolute error was 0.41 eV (46% of the mean size) in rev-vdW-DF2, 0.50 (55%) in r²SCAN+rVV10, 0.35 (39%) in optB88-vdW and 0.16 (18%) in RPBE. On average rev-vdW-DF2 put the 7 from the gas 0.56 eV (77%) too low, the 5 splittings on the surface 0.29 eV (31%) too low and the 3 recombinations 0.28 eV (22%) too high. In rev-vdW-DF2, 29 differences between them of over 0.2 eV (0.87 on average) were 58% off, and 86% had the right sign. So rev-vdW-DF2 missed our pass mark (0.2 eV and 25%, with differences under 50% off and 85% right in sign). RPBE met it. Trends between faces are barely tested. No measured case had a halogen, a precursor or a large ligand, or was on Mo or a silicide.", "In all 26 whole reactions that were checked against tabulated enthalpies (of metal halides, carbonyls and RuO₄), all four methods put the way from the gaseous precursor to the film too far uphill, by a mean 1.6 to 1.9 eV a molecule (47% to 57% of the mean size). Their spread doesn't show this error, and how it's shared among the steps is unknown.", "That check is of clean faces. Among spectators only two values were checked, water's binding among O on Ru and CO's barrier to burning among O on Rh (with 0.44 of a layer, against the measured 0.5), and the mean absolute error was 0.18 eV (20% of the mean size) in rev-vdW-DF2, 0.33 (37%) in r²SCAN+rVV10, 0.18 (21%) in optB88-vdW and 0.27 (30%) in RPBE. These are too few for a pass.", "A lower arrangement may exist. A fragment that is no step's reactant has seldom had such a start.", "Of 161 random states and tops on covered faces, a search twice as long from another seed found one lower by over 0.1 eV for 29 (18%), by 1.12 eV at most, and only a higher one for 25. It found one for 1 of the 2 that had none.", "In 14 random cases with no spin in the narrower cells, VASP's r²SCAN+rVV10 gave the saddles' heights over their two ends within 0.008 eV of this program's on average (1.0% of their mean size), and 0.04 eV at worst."], "outcome": "The top is a saddle that was converged on DFT's forces, with a negative curvature along its mode. DFT relaxations from its two sides gave the structures before and after it. Those could stop at 0.05 eV/Å, so either may be a shelf and no true minimum.", "top_above_the_reactants_eV": {"covered": {"rev-vdW-DF2": 0.65, "r²SCAN+rVV10": 1.2, "optB88-vdW": 0.44, "RPBE": 0.25, "range": "0.95 eV, 150% of their mean size (0.76 eV without RPBE)"}, "clean": {"rev-vdW-DF2": 0.28, "r²SCAN+rVV10": 0.5, "optB88-vdW": 0.13, "RPBE": -0.24}}, "top_above_the_free_molecule_eV": {"covered": {"rev-vdW-DF2": -1.98, "r²SCAN+rVV10": -1.97, "optB88-vdW": -2.09, "RPBE": -0.35, "range": "1.74 eV, 109% of their mean size (0.12 eV without RPBE)", "signs": "agree"}, "clean": {"rev-vdW-DF2": -1.9, "r²SCAN+rVV10": -1.81, "optB88-vdW": -2.03, "RPBE": -0.65}}, "rise_of_the_top_from_the_clean_face_eV": {"rev-vdW-DF2": -0.09, "r²SCAN+rVV10": -0.16, "optB88-vdW": -0.07, "RPBE": 0.3, "range": "0.46 eV, 297% of their mean size (0.09 eV without RPBE)", "signs": "differ, but only by RPBE's"}, "rates": {"about": "By transition-state theory, at kT/h over the highest in free energy of the top and the two sides, with no tunnelling, diffusion or count of equivalent paths. Where two fragments meet, a constant is per site, and is to be multiplied by both coverages. The adsorbate's atoms vibrate harmonically on a rigid slab, with imaginary modes and those under 50 cm⁻¹ raised to that, which understates the entropy of what is loosely bound. They leave out the layer's own vibrations and the entropy of its arrangements. The products apart have no energy here, so no rise to them is counted.", "°C": [200, 300, 400], "forward": {"rev-vdW-DF2_zero_point_change_to_the_top_eV": -0.03, "rev-vdW-DF2_prefactor_over_the_top_at_300_°C_per_s": "1.9e+14", "log10_rate_constant_per_s": {"rev-vdW-DF2": [7.5, 8.8, 9.7], "r²SCAN+rVV10": [1.7, 4.0, 5.7], "optB88-vdW": [9.8, 10.7, 11.3], "RPBE": [11.8, 12.4, 12.7], "range": [10.1, 8.4, 7.0], "range_without_RPBE": [8.1, 6.7, 5.6]}}, "from_the_gas": {"about": "Of an ideal gas that is trapped at every collision, and then either leaves or takes this step, on 15 sites a nm². It assumes a free way to where the path begins, which may be a ready hole in the layer, so the real chance may be orders of magnitude lower.", "collisions_per_site_and_s_at_10_Pa": [5200.0, 4700.0, 4400.0], "log10_chance_per_collision_if_the_way_in_is_free": {"rev-vdW-DF2": [0.0, 0.0, 0.0], "r²SCAN+rVV10": [0.0, 0.0, 0.0], "optB88-vdW": [0.0, 0.0, 0.0], "RPBE": [-2.2, -2.8, -3.1], "range": [2.2, 2.8, 3.1], "range_without_RPBE": [0.0, 0.0, 0.0]}}}, "in_rev-vdW-DF2": {"apart": {"Ru(CO)5*": "Ru to 2 Al; C to 4 Al and 1 Ru (×2); O to 2 Al (×2)"}, "along_the_path": {"before": {"eV_against_the_top_on_the_structures_mesh": -0.11, "parting_Ru1–C10_Å": 2.07, "bonded": "Ru to 4 Al; C to 1 Al (×4)"}, "top": {"eV_against_the_top_on_the_structures_mesh": 0.0, "parting_Ru1–C10_Å": 2.6, "bonded": "Ru to 4 Al; C to 1 Al (×4)"}, "after": {"eV_against_the_top_on_the_structures_mesh": -0.06, "parting_Ru1–C10_Å": 3.16, "bonded": "Ru to 4 Al; C to 1 Al (×3)"}}, "at_the_top": {"bonds_to_the_slab_Å": {"Ru1–Al(s)": [2.75, 2.88, 2.91, 3.09], "C4–Al(s)": [2.15], "C6–Al(s)": [2.46], "C8–Al(s)": [2.17], "C10–Al(s)": [2.04]}, "own_bonds_Å": {"Ru1–C2": 1.91, "C2–O3": 1.15, "Ru1–C4": 2.04, "C4–O5": 1.18, "Ru1–C6": 1.94, "C6–O7": 1.16, "Ru1–C8": 2.06, "C8–O9": 1.17, "C10–O11": 1.16}, "bader_charge_e": -1.68, "bader_charges_e": {"Ru1": 0.33, "C2": 1.02, "O3": -1.07, "C4": 0.46, "O5": -1.06, "C6": 0.71, "O7": -1.06, "C8": 0.5, "O9": -1.04, "C10": 0.57, "O11": -1.06}, "work_function_eV": {"the_layer_alone": 5.49, "with_it": 5.91}, "wavenumbers_cm-1": "103i 57 58 62 70 77 83 92 97 117 128 180 183 221 289 315 343 345 360 370 376 400 416 430 467 479 543 546 1795 1843 1891 1952 2054", "to_the_nearest_spectators_Å": ["C10–H(l) 2.56", "O7–H(l) 2.80", "C10–H(l) 2.81"], "structure_Å": "Ru1 0.00 0.00 1.85; C2 -0.03 -0.48 3.70; O3 -0.04 -0.74 4.81; C4 2.01 -0.34 1.99; O5 2.85 -0.62 2.76; C6 0.03 1.89 2.26; O7 0.06 2.83 2.94; C8 -2.04 -0.17 2.01; O9 -2.88 -0.24 2.83; C10 0.15 -2.59 1.84; O11 0.39 -3.20 2.80; Al(s) -0.02 1.83 -0.19; Al(s) 2.04 -0.27 -0.16; Al(s) -2.10 -0.23 -0.15; Al(s) 0.02 -2.34 -0.17; H(l) -0.05 -4.53 0.18; H(l) 2.17 4.03 1.55; H(l) -2.13 -2.36 0.21"}}, "notes": ["Where a top lies below the reactants or the products, the barrier is only the rise to the higher of those."], "doubts": ["The barrier to getting through the layer from the gas has no estimate here, and may be what limits this step."], "run_times": ["a search for a fragment's layers with the learned potential PET-MAD (164 atoms): 2,407 s on 16 vCPUs (Intel Xeon).", "anneals by molecular dynamics, and relaxations with a learned potential, and not DFT (152 atoms): 103 s on one shared H100.", "relaxations with a learned potential, and not DFT (152 atoms): 1 s on one shared H100.", "rev-vdW-DF2 relaxation of a slab in our DFT code, 4 runs (152 atoms): 57 to 400 s each on 16 vCPUs (AMD EPYC, Intel Xeon).", "rev-vdW-DF2 single point on a slab in our DFT code, with a search for lower electronic states, 4 runs (152 to 163 atoms): 84 to 366 s each on 16 vCPUs (AMD EPYC, Intel Xeon).", "a search for a fragment's poses with the learned potential PET-MAD (137 atoms): 2,208 s on 16 vCPUs (AMD EPYC).", "a search for a step's saddles with the learned potential PET-MAD, 2 runs (137 to 163 atoms): 2,144 to 2,901 s each on 16 vCPUs (AMD EPYC).", "a search for a fragment's poses among spectators with the learned potential PET-MAD (163 atoms): 1,342 s on 16 vCPUs (Intel Xeon).", "rev-vdW-DF2 search for a saddle and its ends in our DFT code, with the learned potential PET-MAD choosing the steps (163 atoms): 1,613 s on 16 vCPUs (Intel Xeon).", "r²SCAN+rVV10 single point on a slab in our DFT code, with a search for lower electronic states, 2 runs (152 to 163 atoms): 183 to 480 s each on 16 vCPUs (AMD EPYC, Intel Xeon).", "optB88-vdW single point on a slab in our DFT code, with a search for lower electronic states, 2 runs (152 to 163 atoms): 80 to 84 s each on 16 vCPUs (AMD EPYC).", "RPBE single point on a slab in our DFT code, with a search for lower electronic states, 2 runs (152 to 163 atoms): 87 to 93 s each on 16 vCPUs (Intel Xeon).", "rev-vdW-DF2 force constants of an adsorbate by finite differences in our DFT code, 2 runs (163 atoms): 829 to 874 s each on 16 vCPUs (AMD EPYC)."]}